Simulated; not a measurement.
{"formula": "Sc4Rh12P", "space_group": "Im-3m", "property": "relaxed structure and formation energy", "method": {"name": "r²SCAN", "program": "dft", "known_error": "On alloys and other crystals with few anions or none in our tests, it missed measured formation enthalpies by 0.05 eV per atom and volumes by 1.5% on average. Its competing phases and elements may have used any of our builds. Put on one zero, their energies agreed within 0.13 meV per atom in nine of ten, but about one magnetic run in fifty ended in another state."}, "notes": ["A learned potential took the relaxation's first steps, and DFT finished it. No distortion of lower symmetry was looked for, except any that an order of spins or orbitals brings, so the crystal may be unstable against one.", "The hull is built from a list of measured and predicted phases of these elements, in the same method. Most of those were relaxed by a learned potential and then loosely by DFT, which in a few left the potential's cell as it was.", "In our tests the cohesive energies of 22 transition metals missed by 0.4 eV per atom on average, and a compound carries its elements' errors in proportion.", "The states at the Fermi level are averaged over about 0.1 eV.", "A label such as Rh1 counts that element's sites, in the structure's order.", "The formation energy is relative to hcp Sc (ferromagnetic in r²SCAN, unlike the real metal; the moments lower that metal by about 40 meV per Sc atom), fcc Rh and black P (measured enthalpies usually start from red P or else from white P, which lies higher).", "Our list of phases has no other structure of this formula, so none was compared."], "values": {"formation_energy_eV_per_atom": -0.757, "energy_above_hull_meV_per_atom": 4, "cohesive_energy_eV_per_atom": 5.74, "band_gap_eV": 0.0, "states_at_fermi_level_per_eV_per_atom": 0.91, "unenhanced_sommerfeld_coefficient_mJ_per_K2_per_mol_of_atoms": 2.14, "density_g_per_cm3": 9.44, "volume_Å3_per_atom": 14.96, "magnetic_order": "none", "dimensions_of_bonding": 3, "is_polar": false, "nearest_neighbours_Å": {"Rh–P": 2.19, "Rh–Rh": 2.69, "Sc–Rh": 2.82}, "neighbours": {"Sc": "12 Rh (6 at 2.82 and 6 at 2.83 Å) [cuboctahedron]", "Rh1": "8 Rh (4 at 2.69 and 4 at 2.82 Å) and 4 Sc at 2.82 Å [cuboctahedron]", "Rh2": "1 P at 2.19 Å, 8 Rh (4 at 2.69 and 4 at 3.10 Å) and 4 Sc at 2.83 Å", "P": "6 Rh at 2.19 Å [PRh₆ octahedron]"}, "shortest_distances_of_other_pairs_Å": {"Sc–Sc": 3.99}, "lowest_mixture_of_other_formulas": [{"formula": "Sc2Rh6P", "space_group": "Fm-3m", "share_of_atoms": 0.529, "formation_energy_eV_per_atom": -0.862, "structure_is_from": "Alexandria"}, {"formula": "ScRh3", "space_group": "Pm-3m", "share_of_atoms": 0.471, "formation_energy_eV_per_atom": -0.646, "structure_is_from": "the Materials Project"}], "energy_above_that_mixture_meV_per_atom": 4}, "structure": {"cell": {"a": 7.983}, "sites": [["Sc", "8c", 0.25, 0.25, 0.25], ["Rh", "12d", 0.25, 0, 0.5], ["Rh", "12e", 0.2747, 0, 0], ["P", "2a", 0, 0, 0]], "relaxed_in": "r²SCAN", "before_relaxation": {"source": "a guess, made by putting other elements into another crystal's structure, and relaxing or resizing it with learned potentials", "space_group": "Im-3m", "cell": {"a": 8.001}, "sites": [["Sc", "8c", 0.25, 0.25, 0.25], ["Rh", "12d", 0.25, 0, 0.5], ["Rh", "12e", 0.2758, 0, 0], ["P", "2a", 0, 0, 0]]}}, "notes_on_the_results": {"notes": ["The relaxed crystal is itself among the listed phases, one built by analogy with a form of Th₄Rh₁₂P.", "No lower state came from starting with parallel or opposed spins."]}, "run_times": {"relaxation_and_ground_state": ["The learned potential PET-MAD, first guess at the structure, which DFT may not use (17 atoms): 6 s on 4 vCPUs (AMD EPYC).", "r²SCAN single point, 13 runs (17 atoms): from 8 s (5×5×5 k-mesh, light settings) to 25 s (5×5×5 k-mesh, spin-polarised, light settings) on 4 vCPUs, summing to 3.3 min.", "r²SCAN single point, 5 runs: from 11 s (17 atoms, 10×10×10 k-mesh) to 59 s (34 atoms, 108 k-points, spin-polarised, light settings) on 16 vCPUs, summing to 2.4 min.", "r²SCAN relaxation (17 atoms, 6×6×6 k-mesh, 5 steps): 8 s on 16 vCPUs (AMD EPYC).", "r²SCAN single point with band energies (17 atoms, 6×6×6 k-mesh, bands at 50 k-points): 9 s on 16 vCPUs (Intel Xeon).", "Together these used 57 vCPU-minutes."]}}